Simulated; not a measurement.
{"formula": "Cs", "space_group": "Fm-3m", "property": "Bader charges", "method": {"name": "r²SCAN, with Bader's analysis of the density", "program": "our DFT code", "known_error": "In our tests on over 100 crystals, our DFT code's and VASP's mean charges of an element differed by 0.01 e in the median, and by about 0.3 e at most, in perchlorates, where our DFT code's match a calculation with all the electrons."}, "notes": ["A Bader charge is not an oxidation state: in a salt it's usually smaller, and in an alloy it also counts how the atoms share the space.", "Our own script averages the atoms' charges, and gives any maximum of the density on a bond between two like atoms of a non-metal or metalloid to those atoms.", "Electrons between the atoms, as in an electride, count as an atom's unless the density has a maximum there."], "structure": {"cell": {"a": 7.926}, "sites": [["Cs", "4a", 0, 0, 0]], "relaxed_in": "r²SCAN", "starting_structure": "a calculated one from the Materials Project"}, "values": {"mean_charges_e": {"Cs": 0.02}, "mean_basin_volumes_Å3": {"Cs": 122.9}, "electrons_outside_the_atoms_per_formula_unit": 0.02}, "ground_state": {"method": "r²SCAN", "program": "our DFT code", "energy_above_hull_meV_per_atom": 0, "magnetic_order": "none"}, "notes_on_the_results": {"notes": ["The density has maxima away from the nuclei, whose 0.02 electrons per formula unit belong to no atom."]}, "run_times": {"this_property": ["Our DFT code, r²SCAN single point with Bader charges (1 atom, 12×12×12 k-mesh): 4 s on 4 vCPUs (AMD EPYC)."]}}